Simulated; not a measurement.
{"material": "amorphous SiO₂/largely crystalline HfO₂ with an oxide layer of 50% W and 50% Zr", "family": "dipole layers between amorphous silica and largely crystalline hafnia", "design": {"dopant": "W", "codopant": "Zr", "share": 50}, "added_cations_1e14_per_cm2": {"W": 3.63, "Zr": 3.63}, "method": "Learned potentials made this structure. NEP89 quenched the two films, and PET-MAD relaxed them, and then, with every mass set to 25 u, melted the middle of the stack at 5000 K, held it at 3200 K for 4.5 ps, cooled it to 1400 K in 9 ps and then to 100 K, and relaxed it. r²SCAN at 500 eV (PAW, Γ point, dipole correction) then relaxed it for up to 12 steps, towards 0.12 eV/Å. Atoms tagged 0 stayed where the potentials put them, and those tagged 2 moved as one body. The undoped stacks' and crystalline oxides' values were calculated beforehand in the DFT code, with the same PAW files. A threshold shift is the vacuum step of a blank, which is the same stack with a layer of HfO₂, less this stack's.", "check_against_measurements": "This method missed its check: for six elements, differences between mean shifts were 0.32 V off, where 0.25 was allowed and predicting no change gives 0.44. That supports a large change's direction, and not its size. The other quantities are unchecked. No measured shift was compared for W. No measured shift was compared for Zr.", "limits": "There is no silicon channel, gate metal or fixed charge, and the layer was put at the interface by hand. The potentials have no explicit long-range electrostatics. PET-MAD's energies favour large dipoles more than r²SCAN's do, so it probably exaggerates differences between layers. The slab's free faces can set its gap. The melt's height is fixed by an assumed volume for each oxide, which the added thickness mostly repeats.", "note": "This is one small glass. Its step scatters from glass to glass by 0.6 to 1.2 V, depending on the layer, so only the mean of many is a prediction. A state's shares are as the DFT code divides it among the atoms, and another division would give other shares.", "zero_of_the_shifts": "The blank only adds HfO₂ to HfO₂, which should shift nothing, yet its vacuum step lies 0.26 ± 0.05 V from that of the stack with no layer, for an unknown cause. So the zero of these shifts is unsure by about that much, and those from the blank were mostly more negative than the measured ones. This layer's mean shift is negative from the blank and positive from the stack with no layer, so the calculation doesn't show which way it moves a threshold.", "threshold_shift_of_all_cells_V": {"mean": -0.053, "standard_error": 0.065, "cells": 128, "mean_from_the_stack_with_no_layer": 0.211}, "r2SCAN": {"vacuum_step_hafnia_less_silica_eV": -2.192, "slab_gap_eV": 3.428, "highest_filled_state_shares": {"O": 0.94, "Si": 0.04, "Hf": 0.0, "Zr": 0.0, "W": 0.02}, "lowest_empty_state_shares": {"O": 0.41, "Si": 0.0, "Hf": 0.09, "Zr": 0.0, "W": 0.49}, "threshold_shift_V": 0.331, "largest_force_left_eV_per_angstrom": 0.078, "dopants": {"W": {"effective_coordination_number": 4.22, "oxygen_bond_angstrom": 1.825, "share_of_its_oxygens_on_Si": 0.16, "share_of_its_oxygens_on_Hf": 0.58}, "Zr": {"effective_coordination_number": 4.72, "oxygen_bond_angstrom": 2.057, "share_of_its_oxygens_on_Si": 0.44, "share_of_its_oxygens_on_Hf": 0.31}}, "Si_O_Si_bridges": 40, "oxygens_on_one_Si": 17, "O_O_bonds": 0}, "structure_from_the_learned_potentials": {"cell_angstrom": [10.5, 10.5, 30.0], "elements": "O O O O Si O Si O O O O O Si O O Si Si Si O Si Si O O O Si O Si O O Si O O O Si O O O O O Si Si O O Si O O O O O Si Si O O O O O O Si Si O Si O O O Si Si O O Si O O Si O Hf Hf O O O O O O O O O O O O Hf O O Hf Hf O O O Hf Hf O O Hf O Hf Hf O Hf Hf Hf Hf O O Hf O Hf O O O O O O O O O O Hf O O O O Hf Hf Hf Hf O O O O Hf O Hf O O Hf O O Zr Zr O O O O Zr O O W O O O Zr O W O O O O O O O W O O W O", "tags": "0100111100100001010001101111000100100000111011001000101111110001101011012121122222111221122212221112111211211122221211112111212221121222222121111111111111111111111111111111", "positions_angstrom": [[7.958, 3.794, 7.664], [6.194, 8.646, 10.091], [5.118, 6.359, 5.364], [9.864, 5.05, 6.113], [3.142, 9.15, 9.594], [1.147, 3.47, 10.149], [2.607, 3.861, 10.877], [7.61, 0.507, 9.949], [9.252, 0.925, 7.816], [0.346, 1.408, 5.683], [5.33, 3.298, 12.15], [6.62, 9.999, 7.678], [1.799, 3.466, 8.627], [5.679, 4.941, 7.453], [5.818, 0.955, 5.505], [1.186, 8.098, 19.673], [1.825, 1.175, 6.36], [6.601, 7.353, 10.981], [1.164, 7.209, 6.571], [4.845, 2.131, 6.056], [5.746, 4.946, 5.82], [6.432, 3.732, 9.766], [7.737, 2.38, 11.691], [1.703, 10.051, 6.366], [2.33, 9.492, 12.335], [5.954, 0.575, 12.242], [6.675, 2.628, 16.117], [5.688, 3.377, 17.269], [5.318, 7.782, 7.694], [0.31, 5.913, 7.145], [3.46, 8.271, 6.019], [2.769, 2.85, 12.16], [8.858, 8.914, 8.845], [5.643, 9.071, 8.627], [5.245, 6.639, 11.533], [2.117, 8.838, 8.444], [7.311, 4.863, 5.356], [4.976, 3.59, 5.304], [1.847, 2.175, 7.648], [2.095, 8.552, 6.846], [9.089, 7.413, 9.321], [3.52, 7.63, 10.006], [10.21, 0.09, 10.138], [9.296, 1.217, 6.186], [7.301, 1.367, 16.93], [3.313, 3.7, 9.361], [4.357, 10.012, 8.945], [9.771, 6.56, 8.171], [7.678, 6.638, 9.85], [6.4, 3.652, 8.137], [5.002, 7.804, 6.094], [8.697, 2.614, 5.61], [7.658, 7.399, 12.2], [8.28, 0.032, 5.637], [9.6, 5.635, 13.326], [8.627, 10.413, 12.254], [2.87, 5.417, 11.414], [8.94, 0.025, 9.139], [7.421, 0.786, 11.568], [8.664, 6.54, 15.808], [6.719, 10.214, 6.041], [3.318, 1.574, 5.782], [5.481, 2.404, 7.566], [0.202, 1.524, 12.21], [10.187, 0.076, 11.767], [8.514, 4.124, 6.168], [2.613, 10.004, 10.815], [6.064, 8.851, 5.416], [6.717, 3.593, 11.368], [3.795, 5.51, 15.972], [1.253, 4.799, 7.878], [3.624, 6.864, 11.417], [6.299, 2.439, 22.872], [6.467, 7.767, 19.29], [7.764, 2.436, 24.265], [2.124, 3.36, 20.649], [10.095, 4.306, 21.063], [1.046, 5.939, 22.876], [1.046, 9.443, 22.872], [1.048, 2.442, 22.882], [9.022, 9.452, 22.675], [3.81, 7.693, 24.631], [9.652, 0.787, 20.832], [3.146, 2.372, 14.708], [7.561, 9.662, 19.122], [6.616, 4.184, 24.694], [3.773, 9.453, 22.676], [9.859, 7.24, 17.238], [9.49, 9.138, 16.451], [3.808, 4.191, 24.642], [5.186, 7.687, 23.166], [7.768, 5.936, 24.264], [2.433, 0.712, 20.767], [1.371, 7.692, 24.684], [9.024, 2.44, 22.683], [5.18, 0.689, 23.164], [3.372, 9.388, 17.278], [0.261, 3.057, 14.918], [2.471, 7.598, 20.702], [10.43, 0.692, 23.167], [4.78, 4.056, 21.039], [0.149, 3.337, 16.874], [5.922, 3.861, 19.329], [6.621, 7.687, 24.69], [2.341, 5.644, 17.444], [3.886, 6.047, 20.571], [7.768, 9.441, 24.261], [3.751, 9.484, 20.583], [7.772, 7.678, 20.857], [10.432, 7.697, 20.964], [2.518, 5.939, 24.261], [6.295, 9.438, 22.876], [2.517, 2.44, 24.27], [9.056, 4.191, 24.638], [3.092, 5.083, 19.118], [1.364, 0.689, 24.694], [10.374, 1.243, 17.2], [9.39, 4.589, 10.674], [0.498, 0.298, 14.678], [5.02, 9.323, 18.932], [9.055, 0.688, 24.64], [7.624, 4.45, 20.341], [9.545, 3.311, 18.565], [8.958, 5.957, 20.548], [6.613, 0.689, 24.69], [1.012, 6.851, 18.62], [3.806, 0.692, 24.638], [1.368, 4.193, 24.696], [10.433, 7.692, 23.162], [8.988, 2.725, 20.324], [9.078, 9.391, 20.46], [10.432, 4.188, 23.17], [3.612, 7.322, 17.603], [9.023, 5.942, 22.678], [9.06, 7.693, 24.632], [3.776, 5.937, 22.678], [2.517, 9.444, 24.26], [3.773, 2.444, 22.684], [5.18, 4.185, 23.17], [2.349, 9.283, 19.08], [6.297, 5.935, 22.879], [6.301, 0.623, 18.492], [5.034, 7.794, 20.982], [4.955, 0.636, 21.049], [7.853, 5.445, 14.5], [4.561, 1.791, 13.151], [2.995, 7.97, 12.492], [7.725, 3.704, 15.507], [0.386, 5.417, 16.762], [2.132, 3.468, 17.214], [3.684, 2.196, 16.579], [2.31, 0.583, 16.728], [7.325, 4.901, 12.177], [9.005, 5.917, 11.656], [4.311, 8.567, 15.5], [6.225, 7.381, 17.237], [7.037, 2.122, 19.642], [1.35, 2.013, 13.68], [0.691, 9.43, 12.389], [3.388, 2.227, 20.731], [1.503, 8.711, 16.561], [5.618, 5.9, 19.376], [2.94, 0.217, 13.23], [8.576, 6.74, 18.673], [6.019, 6.322, 14.732], [10.412, 9.04, 19.008], [4.73, 0.525, 17.172], [4.93, 6.982, 16.045], [5.578, 2.138, 15.007], [9.961, 7.26, 10.7], [0.412, 10.264, 16.338], [4.274, 2.354, 19.103]]}, "structure_after_r2SCAN": {"cell_angstrom": [10.5, 10.5, 30.0], "elements": "O O O O Si O Si O O O O O Si O O Si Si Si O Si Si O O O Si O Si O O Si O O O Si O O O O O Si Si O O Si O O O O O Si Si O O O O O O Si Si O Si O O O Si Si O O Si O O Si O Hf Hf O O O O O O O O O O O O Hf O O Hf Hf O O O Hf Hf O O Hf O Hf Hf O Hf Hf Hf Hf O O Hf O Hf O O O O O O O O O O Hf O O O O Hf Hf Hf Hf O O O O Hf O Hf O O Hf O O Zr Zr O O O O Zr O O W O O O Zr O W O O O O O O O W O O W O", "tags": "0100111100100001010001101111000100100000111011001000101111110001101011012121122222111221122212221112111211211122221211112111212221121222222121111111111111111111111111111111", "positions_angstrom": [[7.958, 3.794, 7.664], [6.21, 8.641, 10.092], [5.118, 6.359, 5.364], [9.864, 5.05, 6.113], [3.149, 9.138, 9.587], [1.174, 3.462, 10.156], [2.645, 3.863, 10.849], [7.631, 0.498, 9.956], [9.252, 0.925, 7.816], [0.346, 1.408, 5.683], [5.392, 3.304, 12.158], [6.62, 9.999, 7.678], [1.799, 3.466, 8.627], [5.679, 4.941, 7.453], [5.818, 0.955, 5.505], [1.463, 8.159, 19.604], [1.825, 1.175, 6.36], [6.629, 7.349, 10.982], [1.164, 7.209, 6.571], [4.845, 2.131, 6.056], [5.746, 4.946, 5.82], [6.445, 3.713, 9.762], [7.79, 2.372, 11.681], [1.703, 10.051, 6.366], [2.361, 9.484, 12.332], [6.012, 0.566, 12.257], [6.832, 2.69, 16.075], [5.93, 3.526, 17.219], [5.318, 7.782, 7.694], [0.31, 5.913, 7.145], [3.46, 8.271, 6.019], [2.839, 2.83, 12.108], [8.858, 8.914, 8.845], [5.643, 9.071, 8.627], [5.271, 6.638, 11.537], [2.117, 8.838, 8.444], [7.311, 4.863, 5.356], [4.976, 3.59, 5.304], [1.847, 2.175, 7.648], [2.095, 8.552, 6.846], [9.087, 7.419, 9.302], [3.535, 7.622, 10.004], [10.231, 0.076, 10.134], [9.296, 1.217, 6.186], [7.43, 1.442, 16.925], [3.326, 3.711, 9.332], [4.357, 10.012, 8.945], [9.771, 6.56, 8.171], [7.689, 6.627, 9.832], [6.4, 3.652, 8.137], [5.002, 7.804, 6.094], [8.697, 2.614, 5.61], [7.709, 7.375, 12.182], [8.28, 0.032, 5.637], [9.742, 5.586, 13.194], [8.672, 10.411, 12.263], [2.898, 5.409, 11.409], [8.956, 0.023, 9.136], [7.471, 0.778, 11.571], [8.951, 6.546, 15.752], [6.719, 10.214, 6.041], [3.318, 1.574, 5.782], [5.481, 2.404, 7.566], [0.244, 1.517, 12.198], [10.225, 0.066, 11.762], [8.514, 4.124, 6.168], [2.624, 9.989, 10.811], [6.064, 8.851, 5.416], [6.762, 3.573, 11.348], [4.032, 5.565, 15.896], [1.253, 4.799, 7.878], [3.652, 6.858, 11.415], [6.625, 2.515, 22.784], [6.783, 7.846, 19.204], [8.09, 2.513, 24.176], [2.392, 3.338, 20.445], [10.42, 4.378, 20.986], [1.372, 6.016, 22.787], [1.373, 9.52, 22.784], [1.375, 2.519, 22.793], [9.348, 9.529, 22.586], [4.136, 7.769, 24.543], [9.961, 0.868, 20.752], [3.236, 2.366, 14.647], [7.791, 9.782, 19.122], [6.942, 4.261, 24.606], [4.1, 9.53, 22.587], [10.169, 7.318, 17.142], [9.641, 9.208, 16.439], [4.135, 4.267, 24.553], [5.512, 7.764, 23.077], [8.095, 6.012, 24.175], [2.795, 0.76, 20.759], [1.698, 7.768, 24.596], [9.351, 2.516, 22.594], [5.506, 0.766, 23.076], [3.582, 9.42, 17.193], [0.386, 3.11, 14.881], [2.784, 7.658, 20.612], [10.756, 0.768, 23.078], [5.066, 4.097, 20.953], [0.413, 3.418, 16.826], [6.235, 3.954, 19.248], [6.948, 7.763, 24.602], [2.622, 5.686, 17.4], [4.202, 6.13, 20.481], [8.095, 9.517, 24.172], [4.048, 9.53, 20.494], [8.1, 7.735, 20.771], [10.76, 7.802, 20.898], [2.845, 6.016, 24.172], [6.622, 9.515, 22.787], [2.843, 2.517, 24.181], [9.382, 4.267, 24.55], [3.439, 5.122, 19.049], [1.691, 0.766, 24.605], [10.632, 1.317, 17.215], [9.459, 4.584, 10.535], [0.581, 0.343, 14.669], [5.27, 9.338, 18.838], [9.382, 0.765, 24.551], [7.935, 4.554, 20.28], [9.806, 3.45, 18.499], [9.293, 6.025, 20.436], [6.939, 0.766, 24.602], [1.276, 6.876, 18.599], [4.133, 0.768, 24.549], [1.694, 4.27, 24.608], [10.76, 7.768, 23.074], [9.279, 2.805, 20.247], [9.359, 9.482, 20.37], [10.759, 4.265, 23.082], [3.855, 7.375, 17.548], [9.349, 6.018, 22.59], [9.387, 7.77, 24.543], [4.102, 6.013, 22.59], [2.844, 9.52, 24.171], [4.1, 2.52, 22.595], [5.507, 4.262, 23.081], [2.593, 9.365, 19.029], [6.624, 6.011, 22.791], [6.455, 0.716, 18.524], [5.358, 7.874, 20.918], [5.323, 0.669, 20.922], [8.073, 5.493, 14.462], [4.622, 1.79, 13.122], [3.019, 7.96, 12.492], [7.878, 3.723, 15.39], [0.693, 5.476, 16.681], [2.392, 3.507, 17.169], [3.874, 2.209, 16.487], [2.506, 0.579, 16.607], [7.404, 4.891, 12.098], [9.045, 5.87, 11.563], [4.536, 8.619, 15.434], [6.471, 7.412, 17.165], [7.343, 2.233, 19.588], [1.425, 2.036, 13.626], [0.723, 9.424, 12.395], [3.716, 2.3, 20.649], [1.638, 8.717, 16.542], [5.936, 5.986, 19.333], [2.98, 0.211, 13.213], [8.869, 6.822, 18.578], [6.252, 6.388, 14.667], [10.676, 9.097, 18.92], [4.901, 0.567, 17.166], [5.169, 7.034, 15.974], [5.662, 2.193, 15.03], [9.97, 7.264, 10.67], [0.573, 10.32, 16.335], [4.64, 2.358, 19.036]]}, "run_times": ["melt and quench of 2 cells with the learned potential PET-MAD, 64 runs (172 atoms): 2,809 to 6,011 s each on 4 vCPUs (AMD EPYC, Intel Xeon).", "r²SCAN relaxation, 128 runs (172 atoms): 131 to 934 s each on 16 vCPUs (AMD EPYC, Intel Xeon).", "HSE06 single point, 4 runs (172 atoms): 763 to 1,164 s each on 16 vCPUs (Intel Xeon)."]}